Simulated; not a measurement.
{"formula": "La2CrPd3As4", "space_group": "P-4m2", "property": "magnetic moments under pressure", "method": {"name": "r²SCAN, from cells of slightly less and more volume with the shape and atoms relaxed, at 0 K", "program": "dft", "known_error": "In our tests of r²SCAN on three strongly magnetic metals, the net moment's fall with pressure was within 12% of the measured one in two of them, but three times too small in YFe₂, and in 29 crystals whose d ln m/d ln V was 1 or more, another meta-GGA found no magnetic order in half, and typically differed by a factor of two in the rest."}, "notes": ["The remaining notes are on the crystal's structure and ground state.", "r²SCAN puts the magnetic metals Cr, Fe and Co too low in energy beside many of their compounds, so one that has been made can seem unstable, most of all where that element is among its competing phases.", "r²SCAN can give a metal moments that are too large, or that the real one lacks, and can choose the wrong order."], "structure": {"cell": {"a": 4.443, "c": 10.065}, "sites": [["La", "2g", 0, 0.5, 0.2576], ["Cr", "1a", 0, 0, 0], ["Pd", "1b", 0.5, 0.5, 0], ["Pd", "2g", 0, 0.5, 0.6173], ["As", "1c", 0.5, 0.5, 0.5], ["As", "1d", 0, 0, 0.5], ["As", "2g", 0, 0.5, 0.8668]], "relaxed_in": "r²SCAN", "starting_structure": "a calculated one from the Alexandria database"}, "values": {"log_moment_slope_with_log_volume": 0.35, "hydrostatic_bulk_modulus_GPa": 107}, "ground_state": {"method": "r²SCAN", "program": "dft", "energy_above_hull_meV_per_atom": 56, "magnetic_order": "ferromagnetic"}, "notes_on_the_results": {"notes": ["With 2% less and more volume (steps of 0.02 in ln V), and the shape and atoms relaxed, in the same magnetic order, the pressure changes by +2.24 and −2.03 GPa, which is a bulk modulus of 107 GPa. Each 1% of volume changes a by 0.36% and c by 0.28%.", "The integral of the spin density's size, which is 0.48 μB per atom, changes by −0.71% when squeezed and by +0.67% when stretched, so d ln m/d ln V is 0.35. The net moment changes by −0.014 and +0.012 μB per formula unit."]}, "run_times": {"this_property": ["r²SCAN relaxation in a fixed cell, 7 runs (10 atoms, 432 k-points, spin-polarised): from 30 s (2 steps) to 99 s (4 steps) on 16 vCPUs, summing to 6.1 min."]}}